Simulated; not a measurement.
{"subject": "Diffusion of one S adatom on monolayer 1T-PtS₂", "series": ["Adatoms on monolayer 1T-PtS₂, in which the adatom changes", "S adatoms on free-standing monolayers, in which the monolayer changes"], "substrate": "The cell has Pt₁₆S₃₂ and one adatom, in 14.09 × 14.09 Å at 60°, and is 18.0 Å high. The sheet is free-standing, with no atom held, and its unstrained r²SCAN+rVV10 lattice constant is 3.523 Å. The clean slab was relaxed in each semilocal method, also from one random shake, which found nothing lower by over 0.02 eV.", "method": {"r²SCAN+rVV10": "Plane-wave PAW in the DFT code, with a cutoff of 570 eV (the middle of a smooth one), 2 × 2 k-points centred on Γ, Gaussian smearing of 0.01 eV extrapolated to zero, and a dipole correction. Spin is collinear, with a free moment. Each site and saddle is converged to 0.03 eV/Å on DFT's own forces, and each saddle's DFT curvature along its path is negative or nearly zero, unless a doubt says otherwise. Forces had an SCF tolerance of 1e-6 eV an atom, which is looser than the default. Each energy had the default, and the program's search for lower electronic states.", "rev-vdW-DF2": "Converged in the same way at its own lattice constant (+0.8%), with a cutoff of 420 eV. Its points began at r²SCAN+rVV10's, and it had no search of its own for other sites or paths.", "PBEsol": "Converged in the same way at its own lattice constant (+0.3%), with a cutoff of 420 eV. Its points began at r²SCAN+rVV10's, and it had no search of its own for other sites or paths.", "HSE06+D3(BJ)": "Single points on r²SCAN+rVV10's structures, at 420 eV, with the search for lower electronic states. D3 has its published weights, under which its coefficients can jump along a path, so the barriers are HSE06's without it. Only each route's highest saddle was repeated.", "search": "The learned potential PET-MAD-S v1.6.0, corrected to this case's 20 r²SCAN+rVV10 points, proposed the structures. From 8 unlike places it found 1 site and traced 1 path between sites. Exchange with the surface's atoms isn't covered. Every energy here is DFT's, but which sites a saddle joins, and the stability of each point in other directions, rest on that corrected potential.", "left_out": "The energies have no zero-point or thermal part, and no spin–orbit coupling. The cell is neutral, and the surface has no defects but those named."}, "known_errors": ["Against 87 measured barriers on flat faces, mostly of metals, r²SCAN+rVV10's median error is 26% (0.08 eV), more often too high than too low, which misses our mark of 20%. Between cases that share an adatom or a substrate and differ by over 0.1 eV, it has the right order in 169 of 186 pairs, with a mean error of 47% of the mean difference. The measurements have errors too, and those of different laboratories sometimes differ severalfold. Only 9 of them aren't on metals (Ge(001), Si(001), TiO2(110), graphene), and there the median error is 31% (0.09 eV), or 26% in PBEsol.", "Against 26 measured adsorption energies of metal atoms, nearly all on metals, r²SCAN+rVV10's median error is 26% (0.53 eV; always guessing the measured median gives 15%), and it binds too strongly in 21. That misses our mark of 10%.", "A harder search from other starts, begun on another potential, was made for 10 random cases of this sort. It changed 1 of 8 barriers by over 0.03 eV (+0.03 eV), and 1 more had a value in only one of the searches. Rearranged structures are only met by chance, and it met one over 0.1 eV below the usual search's lowest in none of those cases. In one its lowest site was 0.4 eV (15%) higher.", "In 5 random cases on sheets, a wider cell changed barriers by a mean of 0.01 eV (2% of their mean size) and at most 0.02 eV, and adsorption energies by a mean of 0.03 eV (1% of their mean size) and at most 0.08 eV. In 1 case the larger cell gave no barrier."], "meanings": "An adsorption energy is from the clean slab and the free atom, and is negative where the atom binds. A barrier for hopping is the highest saddle on the lowest route that was found from the adatom's lowest site to a copy of it, less that site's energy. A structure counts as rearranged, and not as a site, if an atom of the slab has left its place, or if the adatom lies over 2 Å below where it would touch the slab from above (by covalent radii).", "doubts": ["Some of these results are doubtful; see the notes after them."], "energies_eV": {"barrier for hopping, in the easiest direction": {"r²SCAN+rVV10": 1.437, "rev-vdW-DF2": 1.287, "PBEsol": 1.228, "HSE06": 1.413}, "adsorption energy": {"r²SCAN+rVV10": -2.371, "rev-vdW-DF2": -2.457, "PBEsol": -2.678, "HSE06+D3(BJ)": -2.351}}, "agreement_between_methods": ["The barrier for hopping spans 0.209 eV among these 4 methods, or 16% of their mean size.", "The adsorption energy spans 0.327 eV among these 4 methods, or 13% of their mean size.", "They agree on the sign of each energy that more than one of them gives."], "rates_per_second": {"about": "At 25, 100, 250 and 400 °C, for crossing one copy of that saddle from the site that its barrier counts from, by transition-state theory with no tunnelling or recrossing. The prefactors haven't been checked against measurements, and an error of 0.1 eV in a barrier changes a rate 49-fold at 25 °C and 5.6-fold at 400 °C.", "hopping, in the easiest direction": {"prefactor": "6.2e12, 7.8e12, 1.1e13, 1.4e13 (assumed to be kT/h, so these rates may be tenfold off or more)", "r²SCAN+rVV10": "3.2e-12, 3.0e-7, 1.6e-1, 2.4e2", "rev-vdW-DF2": "1.1e-9, 3.2e-5, 4.4e0, 3.2e3", "PBEsol": "1.1e-8, 2.0e-4, 1.6e1, 9.0e3", "HSE06": "8.1e-12, 6.4e-7, 2.7e-1, 3.7e2", "fastest_over_slowest": "3.4e3, 6.6e2, 1.0e2, 37"}}, "routes_in_r²SCAN+rVV10": {"barrier for hopping, in the easiest direction": "Routes of this height span the whole plane. On the corrected potential one of them has 1 move, of 3.5 Å, and advances by (3.5, 0.0) Å."}, "sites_and_saddles_in_r²SCAN+rVV10": {"lowest site": {"place": "the site above S", "nearest_neighbours_A": "1 S at 1.92", "height_over_the_clean_slab's_outermost_atom_A": 1.86, "most_displaced_atom_of_the_slab": "S, by 0.06 Å", "adatom's_Bader_charge_e": -0.11, "adatom's_Hirshfeld_moment_muB": 0.0, "highest_filled_and_lowest_empty_level_at_the_sampled_k_points_from_the_vacuum_eV": {"r²SCAN+rVV10": [-6.45, -4.91], "HSE06+D3(BJ)": [-6.76, -4.69]}, "atoms_around_the_adatom_A": "S 0.00 0.00 0.00; S 0.00 0.00 -1.92; Pt -1.77 -1.02 -3.10; Pt 0.00 2.05 -3.10; Pt 1.78 -1.02 -3.10; S -3.53 -0.01 -1.85; S -1.76 3.06 -1.85; S -1.77 -3.05 -1.85; S 1.76 3.06 -1.85; S 1.77 -3.05 -1.85; S 3.53 -0.01 -1.85"}, "saddle of the hop": {"energy_over_the_lowest_site_eV": 1.437, "place": "0.6 Å from the site above a chalcogen of the lower plane", "nearest_neighbours_A": "2 S at 2.16", "height_over_the_clean_slab's_outermost_atom_A": 1.62, "most_displaced_atom_of_the_slab": "S, by 0.28 Å", "adatom's_Bader_charge_e": -0.06, "adatom's_Hirshfeld_moment_muB": 0.0, "highest_filled_and_lowest_empty_level_at_the_sampled_k_points_from_the_vacuum_eV": {"r²SCAN+rVV10": [-5.82, -5.27], "HSE06+D3(BJ)": [-6.1, -4.98]}, "adatom's_rough_share_of_the_motion_along_the_path": 0.22, "atoms_around_the_adatom_A": "S 0.00 0.00 0.00; S -1.60 -0.35 -1.41; S 1.60 -0.35 -1.41; S 0.00 2.72 -1.57; Pt 0.00 -1.46 -2.82; Pt 1.74 1.62 -2.77; Pt -1.75 1.62 -2.77; S 0.00 -3.51 -1.61; S 0.00 0.61 -4.04"}}, "clean_surface": {"band_edges_on_a_Γ_centred_3x3_mesh_from_the_vacuum_eV": {"r²SCAN+rVV10": [-6.68, -4.6], "HSE06+D3(BJ)": [-7.04, -4.33]}, "the_same_at_the_k_points_of_the_adatom's_runs,_which_can_miss_the_edges": {"r²SCAN+rVV10": [-6.68, -4.6], "HSE06+D3(BJ)": [-7.08, -4.33]}}, "free_atom": {"moment_muB": {"r²SCAN+rVV10": 2.0, "rev-vdW-DF2": 2.0, "PBEsol": 2.0, "HSE06+D3(BJ)": 2.0}}, "notes_on_the_results": {"doubts": ["For the saddle of the hop, the program warned in r²SCAN+rVV10 that it couldn't confirm the electronic state as the lowest."]}, "run_times": ["r²SCAN+rVV10 scan of a sheet's lattice constant in the DFT code (3 atoms): 19 s on 8 vCPUs (AMD EPYC).", "r²SCAN+rVV10 relaxation of a clean slab (48 atoms): 124 s on 16 vCPUs (AMD EPYC).", "search for sites and paths on the learned potential PET-MAD-S v1.6.0 (49 atoms): 147 s on 8 vCPUs (AMD EPYC).", "r²SCAN+rVV10 single points that steer the search in the DFT code, 3 runs (49 atoms): 17 to 25 s each on one H100.", "search for sites and paths on the learned potential PET-MAD-S v1.6.0, corrected to the DFT points so far, 2 runs (49 atoms): 281 to 443 s each on 8 vCPUs (AMD EPYC, Intel Xeon).", "r²SCAN+rVV10 points that settle a minimum, and its search for lower states, in the DFT code (49 atoms): 43 s on one H100.", "r²SCAN+rVV10 points that settle a saddle, and its search for lower states, in the DFT code (49 atoms): 154 s on one H100.", "r²SCAN+rVV10 single point of a clean slab, with the search for lower states, in the DFT code (48 atoms): 245 s on 16 vCPUs (AMD EPYC 9755).", "r²SCAN+rVV10 states of a free atom in the DFT code (1 atoms): 321 s on 8 vCPUs (AMD EPYC).", "r²SCAN+rVV10 single point of a clean slab, for its band edges, in the DFT code (48 atoms): 8 s on one H100.", "rev-vdW-DF2 scan of a sheet's lattice constant in the DFT code (3 atoms): 51 s on 8 vCPUs (Intel Xeon).", "rev-vdW-DF2 relaxation of a clean slab, 2 runs (48 atoms): 15 to 245 s each on 16 vCPUs (Intel Xeon).", "rev-vdW-DF2 single point of a clean slab, with the search for lower states, in the DFT code (48 atoms): 75 s on 16 vCPUs (AMD EPYC 9755).", "rev-vdW-DF2 states of a free atom in the DFT code (1 atoms): 130 s on 8 vCPUs (AMD EPYC).", "rev-vdW-DF2 points that settle a minimum, and its search for lower states, in the DFT code (49 atoms): 22 s on one H100.", "rev-vdW-DF2 points that settle a saddle, and its search for lower states, in the DFT code (49 atoms): 56 s on one H100.", "PBEsol scan of a sheet's lattice constant in the DFT code (3 atoms): 34 s on 8 vCPUs (Intel Xeon).", "PBEsol relaxation of a clean slab, 2 runs (48 atoms): 13 to 53 s each on 16 vCPUs (AMD EPYC, Intel Xeon).", "PBEsol single point of a clean slab, with the search for lower states, in the DFT code (48 atoms): 61 s on 16 vCPUs (AMD EPYC 9755).", "PBEsol states of a free atom in the DFT code (1 atoms): 37 s on 8 vCPUs (AMD EPYC).", "PBEsol points that settle a minimum, and its search for lower states, in the DFT code (49 atoms): 22 s on one H100.", "PBEsol points that settle a saddle, and its search for lower states, in the DFT code (49 atoms): 60 s on one H100.", "HSE06+D3(BJ) single point of a clean slab, with the search for lower states, in the DFT code (48 atoms): 33 s on one H100.", "HSE06+D3(BJ) states of a free atom in the DFT code (1 atoms): 141 s on 8 vCPUs (AMD EPYC 9755).", "HSE06+D3(BJ) single point of a clean slab, for its band edges, in the DFT code (48 atoms): 9 s on one H100.", "HSE06+D3(BJ) single points, with the search for lower states, in the DFT code (49 atoms): 65 s on one H100."]}